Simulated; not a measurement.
{"formula": "ZrSi2", "space_group": "Cmcm", "property": "the elastic constants, and the bulk, shear and Young's moduli", "method": {"name": "small strains, starting from the crystal as relaxed in optB88-vdW", "program": "VASP 6.6.1", "run_in": "optB88-vdW", "as_run": ["VASP strained the relaxed crystal, in optB88-vdW."], "in_general": "The cell is strained slightly along each independent direction, its atoms are relaxed, and the elastic constants are read from the stresses, in the ground state's own method and magnetic order. The moduli are Hill's means for a dense polycrystal at 0 K. They say how a perfect crystal gives at first, and nothing of when it yields or breaks. Our DFT code, VASP or ABINIT gives the forces and stresses, and our own scripts fit the constants to them. Outside our DFT code they also relax the atoms, and they correct VASP's stress for its cutoff."}, "notes": ["VASP strained the relaxed crystal, in optB88-vdW."], "values": {"bulk_modulus_in_GPa": 122, "shear_modulus_in_GPa": 91, "Young's_modulus_in_GPa": 219}, "structure": {"cell": {"a": 3.712, "b": 14.955, "c": 3.681}, "sites": [["Zr", "4c", 0, 0.1063, 0.25], ["Si", "4c", 0, 0.4475, 0.25], ["Si", "4c", 0, 0.7496, 0.25]], "relaxed_in": "optB88-vdW", "starting_structure": "a measured one from the Crystallography Open Database"}, "notes_on_the_results": {"notes": ["Elastic constants in GPa (atoms relaxed under strains of about 2%, x along a and y in the plane of a and b): C₁₁ = 228, C₁₂ = 73.8, C₁₃ = 80.7, C₂₂ = 181, C₂₃ = 66.1, C₃₃ = 269, C₄₄ = 97.8, C₅₅ = 116, C₆₆ = 101.", "A polycrystal, by Hill's mean: bulk modulus 122 GPa, shear modulus 91.2 GPa, Young's modulus 219 GPa, Poisson's ratio 0.20."]}, "run_times": {"this_calculation": ["The learned potential PET-OMat, finite-difference Hessian to precondition DFT's relaxation, 6 runs (6 atoms): 9 to 11 s each on 4 vCPUs (Intel Xeon), summing to 61 s.", "VASP, optB88-vdW relaxation in a fixed cell for the elastic constants, 6 runs (6 atoms, 18×18×18 k-mesh, 3 steps): 32 to 50 min each on 16 vCPUs, summing to 4.2 h.", "Together these used 67 vCPU-hours."]}}